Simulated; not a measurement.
{"formula": "PrCuO2", "space_group": "R-3m", "property": "electronic permittivity and Born charges", "method": {"name": "HSE06 perturbation theory, with the ions held, on the structure from r²SCAN", "program": "our DFT code", "known_error": "In our tests of HSE06 on 19 crystals without moments, the electronic permittivity was typically 2% from the measured one, and at worst 35% too low, but no tested crystal had 4f in the core."}, "notes": ["The indices and the reflectance, at normal incidence, hold well below the gap and above the vibrations, and the polarisability is by Clausius and Mossotti's relation. A single permittivity is a mean over directions, and the single index and the reflectance follow from the mean electronic permittivity. The principal indices are listed lowest first, and the birefringence is their spread.", "Tensors have x along a and y in the plane of a and b, and a Born tensor is that of the atom at its site's listed position, with a row for each direction of the field.", "The structure's stability wasn't tested in HSE06.", "The remaining notes are on the crystal's structure and ground state.", "Pr is calculated as trivalent, with its 4f electrons held in the core, so their moment and levels are left out. Its PAW file is pslibrary's, regenerated with an added f projector that was set by agreement with VASP.", "r²SCAN binds monovalent Cu in oxides too weakly against divalent Cu and the metal, by about 0.1 eV for each Cu atom in our test against measurement. So it makes Cu₂O unstable against CuO and Cu, though the real one is stable. Pr's filled 4f level can really lie above the anions' bands, and narrow the gap greatly.", "r²SCAN puts Cu's and Ag's filled d levels too high, so such a compound's gap is typically 0.8 to 1.5 eV too narrow, and can close."], "values": {"electronic_permittivity": 4.06, "refractive_index": 2.02, "principal_refractive_indices": [1.927, 2.059, 2.059], "birefringence": 0.132, "reflectance_below_the_gap": 0.114, "electronic_polarisability_Å3_per_formula_unit": 8.54, "electronic_permittivity_tensor": [[4.24, 0, 0], [0, 4.24, 0], [0, 0, 3.71]], "born_charges_e": [{"site": "Pr", "mean": 4.07, "tensor": [[4.49, 0, 0], [0, 4.49, 0], [0, 0, 3.23]]}, {"site": "Cu", "mean": 0.3, "tensor": [[-0.22, 0, 0], [0, -0.22, 0], [0, 0, 1.33]]}, {"site": "O", "mean": -2.19, "tensor": [[-2.14, 0, 0], [0, -2.14, 0], [0, 0, -2.28]]}]}, "structure": {"cell": {"a": 3.796, "c": 17.014}, "sites": [["Pr", "3a", 0, 0, 0], ["Cu", "3b", 0, 0, 0.5], ["O", "6c", 0, 0, 0.3944]], "relaxed_in": "r²SCAN", "starting_structure": "a measured one from the Crystallography Open Database"}, "ground_state": {"method": "r²SCAN", "program": "our DFT code", "energy_above_hull_meV_per_atom": 35, "magnetic_order_without_4f_moments": "none"}, "run_times": {"this_property": ["Our DFT code, HSE06 single point (4 atoms, 64 k-points): 12 s on 16 vCPUs (AMD EPYC).", "Our DFT code, HSE06 DFPT permittivity and Born charges with their ground state (4 atoms, 64 k-points, 256-point k-mesh for the field's response in a reduced basis, 1,568-point k-mesh for the sum of the electric susceptibility, 4×4×4 k-mesh for the exact exchange in that response): 6.2 min on 32 vCPUs (AMD EPYC).", "Together these used 3.4 vCPU-hours."]}}